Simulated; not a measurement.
{"step": "Al(CH3CH(CH2)CH3)3* + TiCpCl3* → Al(CH3CH(CH2)CH3)3Cl* + TiCpCl2*", "abbreviations": {"CH3CH(CH2)CH3": "isobutyl, C4H9", "Cp": "cyclopentadienyl, C5H5"}, "face": "γ-TiAl(110)", "about": "Part of a network of reactions for the thermal atomic layer deposition of TiAl on itself. The slab was cut from the crystal at rev-vdW-DF2's lattice (a = 2.808, c = 4.064 Å), and is 8.4 Å thick, with its lowest 57% of atoms held and Al outermost. Its indices are those of the usual four-atom cell, whose a is √2 times that one. In rev-vdW-DF2 it had the lowest surface energy, by only 1 to 3%, of 8 endings of 5 low-index faces that aren't polar, each in its smallest cell, at chemical potentials midway between those of the film's equilibria with its two neighbouring solids. In rev-vdW-DF2's tests of this slab with Cl, CO and an adatom, a finer k-mesh than the energies' moved an energy of adsorption by up to 0.02 eV (1.3%), a wider cell (where the site was the same) by 0.02 eV (1.4%), and more held layers by 0.09 eV (6.0%), where the percentages are of those energies' mean size. The film is taken to be this form of the crystal, though it may grow in another, or be amorphous. The clean slab has no moment in rev-vdW-DF2, but r²SCAN+rVV10 has a magnetic state that is 5 meV an atom lower, which isn't used.", "method": "Plane-wave PAW DFT in our DFT code. rev-vdW-DF2 made the structures and vibrations, from starts that learned potentials proposed, and r²SCAN+rVV10, optB88-vdW and RPBE are single points on those structures. optB88-vdW is close kin to rev-vdW-DF2, so their agreement shows little, and RPBE has no dispersion, so it binds large fragments too weakly. A star marks what is adsorbed. Each fragment is alone in its cell on a clean face, where a film that grows is crowded and rough. Energies are electronic, with no zero-point energy unless they say so. The slab is Al64Ti48, with its lowest 64 atoms held, in a cell of 1.83 nm² by 30 Å, with a dipole correction. Its k-mesh is 2×2 shifted for structures and 2×2 shifted for energies, which are extrapolated from a Gaussian smearing of 0.2 eV. Each energy had a search for lower electronic states. rev-vdW-DF2's also tested for a magnet, and the other methods have spin only where it found one. Wavenumbers are with the slab held still, so by the reduced mass the stretch of a bond to one of its atoms is too low, by up to about half where that atom is much the lighter. Reactants and products are each at their lowest found, and apart, from runs that aren't among those timed here. For a metal complex that any cycle doses, a whole silane, H2, O2, O3 and N2O, that is only among the forms in which it lands from the gas. Atoms count as bonded within 1.22 times the sum of their covalent radii plus 0.1 Å, and hollows of different stacking aren't told apart.", "search": "The learned potential PET-MAD began 36 scans and 80 guesses with the bonds half made, and refined the lowest, which it also tried at 24 other places. Another learned potential climbed from 32 copies of the lowest tops. DFT tried 1 of the lowest paths, and a lower one may exist. Moves between sites and conformers are taken to be faster than the step. One calculator jumped between all these structures, which is the likely cause of any warning on its trajectory's energy.", "known_errors": ["Against 15 barriers of small molecules on Ru, Rh, Ir and NiAl, derived from measurements (three are those of functionals that match molecular beams, one of them RPBE), the mean absolute error was 0.41 eV (46% of the mean size) in rev-vdW-DF2, 0.50 (55%) in r²SCAN+rVV10, 0.35 (39%) in optB88-vdW and 0.16 (18%) in RPBE. On average rev-vdW-DF2 put the 7 from the gas 0.56 eV (77%) too low, the 5 splittings on the surface 0.29 eV (31%) too low and the 3 recombinations 0.28 eV (22%) too high. In rev-vdW-DF2, 29 differences between them of over 0.2 eV (0.87 on average) were 58% off, and 86% had the right sign. So rev-vdW-DF2 missed our pass mark (0.2 eV and 25%, with differences under 50% off and 85% right in sign). RPBE met it. Trends between faces are barely tested. No measured case had a halogen, a precursor or a large ligand, or was on Mo or a silicide.", "In all 26 whole reactions that were checked against tabulated enthalpies (of metal halides, carbonyls and RuO₄), all four methods put the way from the gaseous precursor to the film too far uphill, by a mean 1.6 to 1.9 eV a molecule (47% to 57% of the mean size). Their spread doesn't show this error, and how it's shared among the steps is unknown.", "A random 162 steps were searched again on PET-MAD alone, about three times as hard and from another seed. In rev-vdW-DF2 its top was over 0.1 eV lower (about 14% of a typical barrier) in 24, and that much higher in 11. Only 10 of the lower ones were converged saddles that lead to the products, and those were at most 0.5 eV lower.", "As a test of the program alone, VASP made r²SCAN+rVV10 single points on the same structures for 1099 steps of smaller fragments without spin. Its barriers differed from our DFT code's by a mean 0.004 eV (0.6% of their mean size), and by at most 0.03."], "outcome": "On the lowest proposed path DFT couldn't converge this step's saddle, so the barrier is only an estimate, which may be too high or too low. The top is no stationary point: DFT relaxed it with its reacting coordinates held where PET-MAD's path was highest, and with springs on any other bond within the adsorbate that was about to part. Its distances from the slab were held too, as a first relaxation slid away from that point or was otherwise unsound. ", "reaction_energy_eV": {"rev-vdW-DF2": -1.06, "r²SCAN+rVV10": -1.0, "optB88-vdW": -1.11, "RPBE": -0.72, "range": "0.39 eV, 40% of their mean size (0.11 eV without RPBE)", "signs": "agree"}, "in_rev-vdW-DF2": {"apart": {"Al(CH3CH(CH2)CH3)3*": "Al to 2 Al and 1 Ti; C to 1 Al (×2)", "TiCpCl3*": "Cl to 1 Al (×2)", "Al(CH3CH(CH2)CH3)3Cl*": "Cl to 1 Al", "TiCpCl2*": "Ti to 4 Al and 1 Ti; Cl to 1 Al (×2)"}, "at_the_top": {"bonds_to_the_slab_Å": {"Al1–Al(s)": [2.77, 2.87], "Al1–Ti(s)": [3.25], "C15–Al(s)": [2.12], "Ti41–Al(s)": [2.86, 3.0, 3.04, 3.09], "Ti41–Ti(s)": [2.92], "C42–Al(s)": [2.41], "Cl52–Al(s)": [2.35], "Cl52–Ti(s)": [2.5, 2.92], "Cl53–Al(s)": [2.34], "Cl54–Al(s)": [2.32]}, "own_bonds_Å": {"Al1–C2": 2.04, "C2–C5": 1.53, "C5–C7": 1.54, "C5–C11": 1.53, "Al1–C15": 2.43, "C15–C18": 1.56, "C18–C20": 1.53, "C18–C24": 1.54, "Al1–C28": 2.03, "C28–C31": 1.54, "C31–C33": 1.53, "C31–C37": 1.53, "Ti41–C42": 2.34, "Ti41–C44": 2.36, "C42–C44": 1.44, "Ti41–C46": 2.44, "C44–C46": 1.42, "Ti41–C48": 2.42, "C46–C48": 1.42, "Ti41–C50": 2.38, "C42–C50": 1.43, "C48–C50": 1.42, "Ti41–Cl53": 2.53, "Ti41–Cl54": 2.53}, "bader_charge_e": -2.45, "bader_charges_e": {"Al1": 1.66, "C2": -0.64, "C5": 0.07, "C7": 0.02, "C11": 0.01, "C15": -0.79, "C18": 0.08, "C20": 0.0, "C24": 0.02, "C28": -0.62, "C31": 0.09, "C33": 0.02, "C37": 0.02, "Ti41": 1.27, "C42": -0.36, "C44": -0.21, "C46": -0.09, "C48": -0.1, "C50": -0.13, "Cl52": -0.88, "Cl53": -0.8, "Cl54": -0.79}, "work_function_eV": {"clean": 4.27, "with_it": 3.96}, "d_band_centre_of_the_bonded_atoms_when_clean_eV": 1.13, "moment_of_the_cell_μB": 0.6, "largest_move_of_a_slab_atom_Å": 0.46, "wavenumbers_cm-1": "17i 30 43 48 53 57 59 66 73 81 86 88 95 98 105 118 134 135 138 140 148 148 163 169 175 176 181 197 204 212 230 235 238 239 254 254 261 267 268 298 303 308 321 341 341 365 386 388 402 411 422 493 517 556 574 586 588 615 671 772 780 791 806 806 820 824 838 890 897 897 904 905 911 922 929 938 949 953 968 986 986 994 1027 1038 1039 1049 1055 1069 1102 1139 1141 1143 1152 1167 1175 1184 1199 1218 1223 1270 1284 1289 1309 1317 1320 1327 1330 1342 1346 1351 1360 1361 1366 1372 1388 1391 1407 1410 1417 1424 1430 1432 1434 1441 1443 1444 1445 1449 1456 1461 2770 2810 2850 2861 2879 2884 2889 2900 2909 2920 2922 2929 2937 2942 2945 2952 2958 2959 2980 2984 2987 2987 2988 2995 2997 2998 3021 3066 3093 3130 3143 3155"}}, "notes": ["TiCpCl3* is taken as it lands from the gas, with no full bond from its Ti to the slab. A form with one may be much lower, and may be the one in which it lands on another face.", "Whatever has over nine atoms other than H is in a wider cell than the rest. Each energy is taken against its own cell's clean slab."], "doubts": ["Some of these results are doubtful; see the notes after them."], "notes_on_the_results": {"doubts": ["TiCpCl3* has a moment, but r²SCAN+rVV10 would make the whole slab a magnet. So that method ran without spin, and its energy includes rev-vdW-DF2's change with spin, of -0.10 eV.", "TiCpCl3* has a moment in RPBE that differs from rev-vdW-DF2's by over 2 μB, so that energy may include the slab's own magnetism.", "TiCpCl2* has a moment, but r²SCAN+rVV10 would make the whole slab a magnet. So that method ran without spin, and its energy includes rev-vdW-DF2's change with spin, of -0.02 eV.", "TiCpCl2* has a moment in RPBE that differs from rev-vdW-DF2's by over 2 μB, so that energy may include the slab's own magnetism.", "The top has a moment, but r²SCAN+rVV10 would make the whole slab a magnet. So that method ran without spin, and its energy includes rev-vdW-DF2's change with spin, of -0.03 eV.", "The top has a moment in RPBE that differs from rev-vdW-DF2's by over 2 μB, so that energy may include the slab's own magnetism.", "The top had the program's warning on its electronic state: unconfirmed state.", "The minimum just before the top, with the reactants side by side, lies 0.22 eV below them apart, so the barrier from there is that much higher."]}, "run_times": ["a search for a fragment's poses with the learned potential PET-MAD (152 atoms): 2,538 s on 16 vCPUs (AMD EPYC).", "a search for a step's saddles with the learned potential PET-MAD (166 atoms): 7,687 s on 16 vCPUs (AMD EPYC).", "rev-vdW-DF2 search for a saddle and its ends in our DFT code, with the learned potential PET-MAD choosing the steps (166 atoms): 37,329 s on 16 vCPUs (Intel Xeon).", "rev-vdW-DF2 relaxation of a slab in our DFT code (112 atoms): 58 s on 16 vCPUs (AMD EPYC).", "rev-vdW-DF2 single point on a slab in our DFT code, with a search for lower electronic states, 4 runs (112 to 166 atoms): 33 to 695 s each on 16 vCPUs (AMD EPYC, Intel Xeon).", "r²SCAN+rVV10 single point on a slab in our DFT code, with a search for lower electronic states, 2 runs (112 to 166 atoms): 129 to 276 s each on 16 vCPUs (AMD EPYC, Intel Xeon).", "optB88-vdW single point on a slab in our DFT code, with a search for lower electronic states, 2 runs (112 to 166 atoms): 51 to 875 s each on 16 vCPUs (AMD EPYC).", "RPBE single point on a slab in our DFT code, with a search for lower electronic states, 2 runs (112 to 166 atoms): 94 to 934 s each on 16 vCPUs (AMD EPYC, Intel Xeon).", "searches for saddles and their ends with a learned potential, and not DFT (166 atoms): 30 s on one shared H100.", "rev-vdW-DF2 relaxation of a held top in our DFT code, with the learned potential PET-MAD choosing the steps (166 atoms): 466 s on 16 vCPUs (AMD EPYC).", "rev-vdW-DF2 force constants of an adsorbate by finite differences in our DFT code, 9 runs (166 atoms): 2,017 to 4,580 s each on 16 vCPUs (AMD EPYC, Intel Xeon)."]}